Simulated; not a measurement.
{"formula": "C6H7BrO4", "space_group": "P-1", "property": "electric field gradients and quadrupole couplings", "method": {"name": "r²SCAN+rVV10", "program": "dft", "known_error": "In our tests on 74 crystals, 83 quadrupole couplings of various elements lay typically 10% from the measured ones, and within 25% four times in five, though small ones can be far off."}, "notes": ["The gradients are for atoms at rest. Vzz is the tensor's principal value of largest size. A coupling is the size of eQVzz/h, for the isotope's tabulated quadrupole moment Q (Stone, IAEA, INDC(NDS)-0833, 2021). A site's number counts its element's sites in the structure's order.", "Our tests had no ²H. Where water or a CH₃, NH₃ or NH₄ group turns, a measured coupling is an average, and can be far smaller.", "The remaining notes are on the crystal's structure and ground state.", "In a crystal of molecules, the gap in r²SCAN+rVV10 was typically 35 to 45% narrower than by G₀W₀ in our tests."], "caution": "Some of these results are doubtful; see the notes after them.", "values": {"sites": {"C1": {"Vzz_1e21_V_per_m2": -3.42, "asymmetry": 0.96}, "C2": {"Vzz_1e21_V_per_m2": 4.19, "asymmetry": 0.32}, "C3": {"Vzz_1e21_V_per_m2": 3.36, "asymmetry": 0.58}, "C4": {"Vzz_1e21_V_per_m2": 1.73, "asymmetry": 0.23}, "C5": {"Vzz_1e21_V_per_m2": 1.49, "asymmetry": 0.12}, "C6": {"Vzz_1e21_V_per_m2": 3.8, "asymmetry": 0.69}, "H1": {"Vzz_1e21_V_per_m2": 2.75, "asymmetry": 0.05, "isotope": "2H", "quadrupole_coupling_size_MHz": 0.19, "highest_NQR_line_MHz": 0.145}, "H2": {"Vzz_1e21_V_per_m2": 2.8, "asymmetry": 0.04, "isotope": "2H", "quadrupole_coupling_size_MHz": 0.193, "highest_NQR_line_MHz": 0.147}, "H3": {"Vzz_1e21_V_per_m2": 2.72, "asymmetry": 0.05, "isotope": "2H", "quadrupole_coupling_size_MHz": 0.188, "highest_NQR_line_MHz": 0.144}, "H4": {"Vzz_1e21_V_per_m2": 2.79, "asymmetry": 0.05, "isotope": "2H", "quadrupole_coupling_size_MHz": 0.193, "highest_NQR_line_MHz": 0.147}, "H5": {"Vzz_1e21_V_per_m2": 2.74, "asymmetry": 0.04, "isotope": "2H", "quadrupole_coupling_size_MHz": 0.189, "highest_NQR_line_MHz": 0.144}, "H6": {"Vzz_1e21_V_per_m2": 2.76, "asymmetry": 0.03, "isotope": "2H", "quadrupole_coupling_size_MHz": 0.19, "highest_NQR_line_MHz": 0.144}, "H7": {"Vzz_1e21_V_per_m2": 2.31, "asymmetry": 0.16, "isotope": "2H", "quadrupole_coupling_size_MHz": 0.16, "highest_NQR_line_MHz": 0.126}, "O1": {"Vzz_1e21_V_per_m2": 13.2, "asymmetry": 0.65, "isotope": "17O", "quadrupole_coupling_size_MHz": 8.18, "highest_NQR_line_MHz": 2.29}, "O2": {"Vzz_1e21_V_per_m2": -13.1, "asymmetry": 0.31, "isotope": "17O", "quadrupole_coupling_size_MHz": 8.14, "highest_NQR_line_MHz": 2.4}, "O3": {"Vzz_1e21_V_per_m2": -13.0, "asymmetry": 0.07, "isotope": "17O", "quadrupole_coupling_size_MHz": 8.04, "highest_NQR_line_MHz": 2.41}, "O4": {"Vzz_1e21_V_per_m2": 12.3, "asymmetry": 0.15, "isotope": "17O", "quadrupole_coupling_size_MHz": 7.59, "highest_NQR_line_MHz": 2.27}, "Br": {"Vzz_1e21_V_per_m2": 77.3, "asymmetry": 0.06, "Vzz_axis": "towards a neighbouring C", "isotope": "79Br", "quadrupole_coupling_size_MHz": 577, "highest_NQR_line_MHz": 289}}}, "structure": {"cell": {"a": 5.929, "b": 6.199, "c": 11.453, "alpha": 81.48, "beta": 88.43, "gamma": 62.07}, "sites": [["C", "2i", 0.1092, 0.4292, 0.2226], ["C", "2i", 0.142, 0.3112, 0.6803], ["C", "2i", 0.1487, 0.3464, 0.8126], ["C", "2i", 0.1455, 0.1489, 0.9057], ["C", "2i", 0.1576, 0.0742, 0.6546], ["C", "2i", 0.3061, 0.3952, 0.602], ["H", "2i", -0.0076, 0.108, 0.8844], ["H", "2i", 0.0101, 0.0398, 0.699], ["H", "2i", 0.1132, 0.2126, 0.9913], ["H", "2i", 0.1328, 0.0843, 0.5598], ["H", "2i", 0.3276, 0.9807, 0.9107], ["H", "2i", 0.3448, 0.922, 0.6851], ["H", "2i", 0.3778, 0.7154, 0.4716], ["O", "2i", 0.123, 0.4814, 0.3324], ["O", "2i", 0.2292, 0.6134, 0.562], ["O", "2i", 0.2631, 0.2605, 0.1781], ["O", "2i", 0.4725, 0.7849, 0.4165], ["Br", "2i", 0.3995, 0.443, 0.8593]], "relaxed_in": "r²SCAN+rVV10", "starting_structure": "a measured one from the Crystallography Open Database"}, "ground_state": {"method": "r²SCAN+rVV10", "program": "dft", "energy_above_hull_meV_per_atom": 231, "magnetic_order": "none"}, "notes_on_the_results": {"notes": ["By Löwdin's projections, Br's p orbital along the axis of Vzz holds 1.20 electrons, and the two across it 1.95 each on average. These counts move charge from anions to cations, so they compare only between sites with like neighbours, and to about 0.03 electron. In our tests such counts followed large changes of a gradient, but not always those of about 10%.", "Where the asymmetry is near 1, Vzz's sign and axis say little.", "The remaining notes are on the crystal's structure and ground state.", "Its volume ends 6% smaller than in the measured structure from which it began. The calculation leaves out thermal and zero-point expansion."]}, "run_times": {"this_property": ["r²SCAN+rVV10 single point with electric field gradients (36 atoms, 120 k-points): 16 s on 16 vCPUs (AMD EPYC).", "r²SCAN+rVV10 single point (36 atoms, 120 k-points): 31 s on 16 vCPUs (Intel Xeon).", "Together these used 13 vCPU-minutes."]}}